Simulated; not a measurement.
{"formula": "C11H10Br2N4", "space_group": "C2/c", "property": "relaxed structure and formation energy", "method": {"name": "r²SCAN+rVV10", "program": "dft", "known_error": "On molecular and organic crystals with hydrogen in our tests, none with a Hubbard U, it put 14 formation energies 0.1 eV per atom below their measured enthalpies, and made volumes 5% too small, on average. Its competing phases and elements may have used any of our builds. Put on one zero, their energies agreed within 0.13 meV per atom in nine of ten, but about one magnetic run in fifty ended in another state."}, "notes": ["The hull is built from a list of measured and predicted phases of these elements, in the same method. Most of those were relaxed by a learned potential and then loosely by DFT, which in a few left the potential's cell as it was.", "The formation energy leaves out zero-point energy, which matters with so much hydrogen, and in our tests those of compounds rich in N–H bonds lay 0.06 to 0.19 eV per atom below their measured enthalpies.", "The cohesive energy is relative to free atoms, and not to free molecules.", "An organic compound can lie far above the hull and still keep, since its bonds change only over high barriers.", "The groups are judged by their atoms' distances, and leave out bonds to metals.", "A label such as C1 counts that element's sites, in the structure's order.", "The formation energy is relative to graphite, H₂ molecules, N₂ molecules and solid Br₂.", "Our list of phases has no other structure of this formula, so none was compared.", "In a crystal of molecules, the gap in r²SCAN+rVV10 was typically 35 to 45% narrower than by G₀W₀ in our tests."], "values": {"formation_energy_eV_per_atom": -0.008, "energy_above_hull_meV_per_atom": 301, "cohesive_energy_eV_per_atom": 4.83, "band_gap_eV": 2.99, "gap_is_direct": true, "least_direct_gap_eV": 2.99, "density_g_per_cm3": 1.99, "volume_Å3_per_atom": 11.07, "magnetic_order": "none", "covalent_groups_of_non_metals_per_formula_unit": {"C11H10Br2N4": 1}, "dimensions_of_bonding": 0, "is_polar": false, "nearest_neighbours_Å": {"H–N": 1.03, "C–H": 1.08, "C–N": 1.33, "C–C": 1.38, "C–Br": 1.89}, "neighbours": {"C1": "2 H at 1.09 Å (107° apart) and 2 N at 1.44 Å (N–C–N 115°)", "C2": "2 N at 1.35 and 1.36 Å and 1 C at 1.41 Å", "C3 and C5": "1 H at 1.08 Å and 2 C at 1.38 to 1.41 Å (C–C–C 119°)", "C4": "1 H at 1.09 Å, 1 N at 1.33 Å and 1 C at 1.38 Å (N–C–C 123°)", "C6": "2 C at 1.38 and 1.39 Å (119° apart) and 1 Br at 1.89 Å", "H1": "1 N at 1.03 Å, facing 1 N at 1.91 Å (N–H···N 170°)", "H2, H3, H4 and H5": "1 C at 1.08 to 1.09 Å", "N1": "1 H at 1.03 Å and 2 C at 1.36 and 1.44 Å (C–N–C 124°)", "N2": "2 C at 1.33 and 1.35 Å (119° apart)", "Br": "1 C at 1.89 Å"}, "lowest_mixture_of_other_formulas": [{"formula": "NH4Br", "space_group": "P-43m", "share_of_atoms": 0.444, "formation_energy_eV_per_atom": -0.6, "structure_is_from": "the Materials Project"}, {"formula": "C", "share_of_atoms": 0.37}, {"formula": "C3H6N6", "space_group": "P2_1/c", "share_of_atoms": 0.185, "formation_energy_eV_per_atom": -0.23}], "energy_above_that_mixture_meV_per_atom": 301}, "structure": {"cell": {"a": 26.564, "b": 3.938, "c": 11.923, "beta": 106.47}, "sites": [["C", "4e", 0, 0.2366, 0.25], ["C", "8f", 0.059, 0.0973, 0.9092], ["C", "8f", 0.0994, 0.1286, 0.8543], ["C", "8f", 0.1109, 0.3536, 0.0763], ["C", "8f", 0.1466, 0.2736, 0.9153], ["C", "8f", 0.1524, 0.3889, 0.0286], ["H", "8f", 0.0128, 0.0867, 0.0916], ["H", "8f", 0.033, 0.4015, 0.249], ["H", "8f", 0.0935, 0.0405, 0.7654], ["H", "8f", 0.1145, 0.4425, 0.1646], ["H", "8f", 0.1785, 0.2967, 0.8758], ["N", "8f", 0.0114, 0.0411, 0.3564], ["N", "8f", 0.0655, 0.2109, 0.019], ["Br", "8f", 0.2153, 0.4128, 0.621]], "relaxed_in": "r²SCAN+rVV10", "before_relaxation": {"source": "a measured one from the Crystallography Open Database", "space_group": "C2/c", "cell": {"a": 26.81, "b": 4.052, "c": 11.907, "beta": 107.74}, "sites": [["C", "4e", 0, 0.2489, 0.25], ["C", "8f", 0.0594, 0.0832, 0.9098], ["C", "8f", 0.0988, 0.1124, 0.8546], ["C", "8f", 0.1117, 0.3461, 0.0752], ["C", "8f", 0.1458, 0.2578, 0.915], ["C", "8f", 0.1522, 0.3776, 0.028], ["H", "8f", 0.0074, 0.088, 0.0974], ["H", "8f", 0.0309, 0.392, 0.2505], ["H", "8f", 0.093, 0.036, 0.7793], ["H", "8f", 0.1152, 0.423, 0.1527], ["H", "8f", 0.1733, 0.276, 0.8816], ["N", "8f", 0.0119, 0.0565, 0.3568], ["N", "8f", 0.0662, 0.201, 0.0191], ["Br", "8f", 0.2148, 0.4208, 0.6188]]}}, "measured": ["Measured at 100 K: a = 26.810 Å, b = 4.052 Å, c = 11.907 Å and β = 107.74° (Nichol et al., Acta Crystallographica E, 2011; COD 2229769). The relaxed volume is 2.9% smaller. In the measured cell, the relaxed fractional coordinates put every atom but H within 0.07 Å of its measured place, and every H within 0.20 Å. A measured place of H is often rough, above all where it was found with X-rays, which hardly see H and put it too near the atom that it is bonded to."], "notes_on_the_results": {"notes": ["DFT reaches this structure both by itself and after a learned potential has taken the relaxation's first steps. No distortion of lower symmetry was looked for, except any that an order of spins or orbitals brings, so the crystal may be unstable against one.", "The strongest bonds, judged by their lengths, form separate C₁₁H₁₀N₄Br₂ groups, and the shortest contact between those is H–N at 1.91 Å. Between atoms other than H it is N–N at 2.92 Å.", "No moments survive from a start with parallel spins.", "The band gap is direct, at the zone-boundary point k = (0.5, 0.5, 0). Here k is in the reciprocal axes of the conventional cell."]}, "run_times": {"relaxation_and_ground_state": ["The learned potential PET-MAD, first guess at the structure, which DFT may not use (54 atoms): 22 s on 4 vCPUs (Intel Xeon).", "r²SCAN+rVV10 single point, 2 runs (54 atoms, spin-polarised): 10 s (20 k-points) and 11 s (15 k-points) on 16 vCPUs (AMD EPYC).", "r²SCAN+rVV10 relaxation, 5 runs (54 atoms): from 9 s (20 k-points, 2 steps) to 27 s (15 k-points, 14 steps) on 16 vCPUs (AMD EPYC), summing to 84 s.", "r²SCAN+rVV10 single point with band energies, 2 runs (54 atoms, 20 k-points): 11 s (bands at 15 k-points) and 18 s (bands at 62 k-points) on 16 vCPUs (AMD EPYC).", "Together these used 37 vCPU-minutes."]}}